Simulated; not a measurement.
{"formula": "La4RuSeS2", "space_group": "P2/m", "property": "orbital make-up of the electronic states", "method": {"name": "r²SCAN+rVV10, with Löwdin's projections of the states", "program": "our DFT code", "known_error": "In our tests on 61 crystals, our DFT code and VASP agreed within 0.05 eV on a centre and 1 point on a share nine times in ten, but another choice of orbitals often changes a share by 10 to 60% of itself, and typically moves a centre by 0.1 eV, or by 0.3 for an early metal's d and 0.7 for a metal's p."}, "notes": ["Our DFT code projects the states on free atoms' orbitals, made orthogonal by Löwdin's method, and our own script averages over energy, so counts and shares are approximate.", "A shell's centre is the mean energy of the middle 80% of its filled states, over all its element's atoms, and its marks are the means around their 10% and 90% points. Its count includes its share of the bonds, so a formally empty shell has one too.", "Energies are from the Fermi level, and states are counted down to −12 eV, or −17 for La 5d, Se 4p and S 3p. A shell may have gaps between its marks, so its centre is a mean and needn't be a level. Weight in a distant band can pull a mark far out, and the centre too.", "Densities of states are of both spins, and are converged to about 5%, except beside narrow peaks and in dips. Those at the Fermi level are averaged over about 0.1 eV, so beside a steep edge they take in its tail.", "The rest of the states lies in shells that aren't named, such as most elements' outer s, or in no orbital, as between the atoms. Most metals' empty p shells aren't projected on, so their neighbours' counts and shares take in part of that weight.", "The d shell of La is wide enough to take in part of the neighbours' states, so its weight in the filled states and at the Fermi level can be too high.", "The f shell of La is empty in the free atom, so its count is mixed in from other states, and its weight in the filled states and at the Fermi level depends much on the projection.", "These states are calculated without spin–orbit coupling, which would split Se 4p."], "values": {"filled_shells": {"La 5d": {"electrons_per_atom": 2.0, "centre_eV": -2.94, "lower_mark_eV": null, "upper_mark_eV": -0.3}, "La 4f": {"electrons_per_atom": 0.2, "centre_eV": -2.24, "lower_mark_eV": -4.3, "upper_mark_eV": -0.4}, "Ru 4d": {"electrons_per_atom": 7.4, "centre_eV": -1.91, "lower_mark_eV": -2.5, "upper_mark_eV": -1.3}, "Se 4p": {"electrons_per_atom": 4.5, "centre_eV": -4.17, "lower_mark_eV": -5.1, "upper_mark_eV": -3.5}, "S 3p": {"electrons_per_atom": 4.6, "centre_eV": -4.31, "lower_mark_eV": -5.1, "upper_mark_eV": -3.4}}, "states_at_the_fermi_level_per_eV_per_atom": 0.69, "mean_states_per_eV_per_atom_in_ranges_from_the_fermi_level": {"−1.5 to 0 eV": 0.4, "−0.3 to 0 eV": 0.54, "0 to 0.3 eV": 0.73, "0 to 1.5 eV": 0.75}, "shares_at_the_fermi_level_percent": {"La 5d": 72, "La 4f": 8, "Ru 4d": 7, "S 3p": 2, "Se 4p": 1, "the rest": 10}, "states_at_the_fermi_level_per_eV_per_atom_of_its_element": {"La 5d": 0.99, "La 4f": 0.11, "Ru 4d": 0.37, "Se 4p": 0.07, "S 3p": 0.067}}, "structure": {"cell": {"a": 7.292, "b": 4.161, "c": 7.403, "beta": 107.63}, "sites": [["La", "2m", 0.2391, 0, 0.775], ["La", "2n", 0.2482, 0.5, 0.2405], ["Ru", "1a", 0, 0, 0], ["Se", "1f", 0, 0.5, 0.5], ["S", "1e", 0.5, 0.5, 0], ["S", "1g", 0.5, 0, 0.5]], "relaxed_in": "r²SCAN+rVV10", "starting_structure": "a calculated one from the Alexandria database"}, "ground_state": {"method": "r²SCAN+rVV10", "program": "our DFT code", "energy_above_hull_meV_per_atom": 67, "magnetic_order": "none"}, "notes_on_the_results": {"notes": ["Part of La 5d lies far down, among the s bands, which pull its lower mark down to −7.7 eV, so that isn't given as a value.", "Within 1.5 eV of the Fermi level the density of states, per eV and atom and averaged over about 0.1 eV, is highest (1.19) at the upper end of that range. Within 1.5 eV of the Fermi level it is lowest (0.11) at −0.70 eV."]}, "run_times": {"this_property": ["Our DFT code, r²SCAN+rVV10 single point with density of states (8 atoms, 225 k-points, 1,600-point k-mesh for the density of states): 36 s on 16 vCPUs (AMD EPYC)."]}}